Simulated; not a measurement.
{"formula": "YSc2N3", "space_group": "Immm", "property": "band gap", "method": {"name": "HSE06, without phonons or spin–orbit coupling, but for the values that name the coupling", "program": "our DFT code"}, "notes": ["Coordinates of k are in the reciprocal axes of the conventional cell."], "structure": {"cell": {"a": 3.27, "b": 4.663, "c": 9.843}, "sites": [["Y", "2a", 0, 0, 0], ["Sc", "4i", 0, 0, 0.3315], ["N", "2d", 0.5, 0, 0.5], ["N", "4j", 0.5, 0, 0.1762]], "relaxed_in": "r²SCAN", "starting_structure": "a calculated one from the Alexandria database"}, "values": {"band_gap_eV": 0.96, "gap_type": "indirect", "valence_top_at": "Γ", "conduction_bottom_at": "zone-boundary point k = (0.5, 0, 0.5)", "least_direct_gap_eV": 1.59, "least_direct_gap_at": "zone-boundary point k = (0.5, 0, 0.5)", "band_gap_with_spin_orbit_eV": 0.95}, "ground_state": {"method": "r²SCAN", "program": "our DFT code", "energy_above_hull_meV_per_atom": 62, "band_gap_eV": 0.4, "magnetic_order": "none"}, "repeats": [{"of": "relaxation and ground state", "report": ["VASP relaxed YSc₂N₃ again in r²SCAN, from our DFT code's structure but with its own starting spins, with VASP's own PAW files and energies of the elements. Our DFT code's values are in brackets.", "It has space group Immm, with a = 3.270 Å (3.270 Å), b = 4.662 Å (4.663 Å), c = 9.843 Å (9.843 Å), and no atom shifted by more than 0.001 Å within the cell.", "Formation energy: −2.045 eV per atom (−2.044).", "Volume: 12.51 Å³ per atom (12.51).", "Gap in HSE06: 0.96 eV (0.96).", "Gap in r²SCAN: 0.40 eV (0.40).", "For the gap, VASP ran HSE06 on a coarse k-mesh. Its gap is corrected by the change in our DFT code's from that mesh to the ground state's, which is under 0.01 eV."], "run_times": {"this_calculation": ["The learned potential PET-OMat, finite-difference Hessian to precondition DFT's relaxation (6 atoms): 9 s on 4 vCPUs (Intel Xeon).", "Our DFT code, HSE06 single point with band energies (6 atoms, 48 k-points, bands at 2 k-points): 6 s on 16 vCPUs (AMD EPYC)."]}}, {"of": "a study of the band edges with spin–orbit coupling", "report": ["VASP calculated the crystal again in r²SCAN with spin–orbit coupling, self-consistently and with no atom moved. VASP's levels were taken at the k-points of our DFT code's edges. The bands without the coupling are our DFT code's.", "Band gap with the coupling: 0.40 eV, indirect, from Γ to the zone-boundary point k = (0.5, 0, 0.5). Here k is in the reciprocal axes of the conventional cell.", "Without the coupling, the valence edge at Γ has three levels within 37 meV. With it, the second pair of levels there lies 25 meV lower than the first, and the third 59 meV lower. The closest fit to one threefold level has a split-off energy of 38 meV. That doesn't count as a value, since unrelated levels can fit so small an energy by chance.", "Without the coupling, the conduction edge isn't a threefold level that lies clear of the other bands, so it gets no split-off energy.", "The crystal has an inversion, which with time reversal keeps every level twofold, so no band's spins are split."]}], "notes_on_the_results": {"notes": ["The gap with spin–orbit coupling is HSE06's, less the 0.01 eV that the coupling takes from the gap in r²SCAN on this structure."], "on_the_method": {"known_error": "In our tests on 27 semiconductors to which it gave under 1 eV, HSE06 missed the measured gap by 0.2 eV on average."}}, "run_times": {"this_property": ["Our DFT code, HSE06 single point with band energies (6 atoms, 243 k-points, bands at 6 k-points): 17 s on 16 vCPUs (AMD EPYC).", "Our DFT code, r²SCAN+SOC single point with band energies (6 atoms, 192 k-points, with a search for the band edges over many further k-points): 7 s on 16 vCPUs (AMD EPYC).", "Together these used 6.4 vCPU-minutes.", "Of these, the runs added for a study of the band edges with spin–orbit coupling (methods run: r²SCAN+SOC) used 1.9 vCPU-minutes.", "A calculation may also rest on runs that weren't added for it."]}}